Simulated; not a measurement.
{"property": "hyperfine couplings of a paramagnetic defect, as ESR and ENDOR would see them", "host": "zinc-blende GaAs", "formula": "GaAs", "defect": "Ga on a site of As next to an interstitial Li", "symbol": "Ga_As–Li_i", "charge": 0, "spin_S": "1/2", "method": "Every coupling is calculated by DFT, and not measured, in the plane-wave PAW program VASP 6.6.1 (a patched build), with the tensors as in Szász, Hornos, Marsman and Gali (Phys. Rev. B 88, 075202). Each is under its method's name: the screened hybrid HSE06; DD-PBE0, an unscreened hybrid with a share of 1/ε∞ = 0.086 of exact exchange (with ε∞ from r²SCAN in our DFT code); the meta-GGA r²SCAN; or the GGA PBEsol. With less exact exchange a trapped carrier tends to spread further. The cell has 216 sites, on r²SCAN's lattice from our DFT code, with one mean-value k-point, a cutoff of 435 eV and the PAW files As_GW, Ga_GW and Li_sv_GW. The starting structure and the spin came from an earlier search over sites, shapes and spins, in r²SCAN and HSE06 in our DFT code. HSE06 relaxed it at that spin, aiming at forces under 0.05 eV/Å. Each method was then made self-consistent at that one structure and spin, from HSE06's orbitals. To show the one k-point's error, which is probably smaller in the hybrids, PBEsol was also run on a 2×2×2 Monkhorst–Pack mesh. It leaves out the frozen core's polarisation at As and Ga. No quadrupole coupling is given for Ga, as the field gradient there depends too much on the PAW file or on spin–orbit coupling. The calculation is scalar-relativistic, with no spin–orbit coupling, and so has no g shift and no orbital term. It has no vibrations either. Nuclear spins, moments and abundances are from EasySpin's table, after Stone (IAEA INDC(NDS)-0658 and 0650).", "lab_check": "For nuclei other than transition-metal guests' own, the method passed its check against 73 measured couplings of 45 centres: HSE06's median error in a coupling's size was 7%, with 65 within 30%. DD-PBE0's was 7%, r²SCAN's 10% and PBEsol's 19%. HSE06's median error in 16 measured quadrupole couplings' sizes was 8%, and 58 of 71 centres had the point group of their source's model. Signs weren't checked, and many of the measured values were read from abstracts or from others' tables. Another 8 measured centres have no finished calculation.", "known_error": "In tests in HSE06 on a few centres, the largest coupling of the atom with the most spin changed by up to 7% in a cell twice as large (5 centres, in SiC, AlN, Si₃N₄ and HfO₂), by up to 3% with a higher cutoff and finer grids (9 centres), and by under 1% when relaxed further (10). In the first two of those tests, weaker couplings changed by up to 11% and 6%. All of those were at the Γ point. For five more centres in smaller cells of InGaZnO₄, In₂O₃ and ZnO, three of them at a mean-value point, the higher cutoff and finer grids changed none by over 4%. In narrower gaps the spin reaches further, and the errors are larger: for Se⁺ in Si, in PBEsol, 512 sites on a mesh changed the nearest Si's coupling by about 20%, and a weaker one by over a factor of two. Each PAW file was tested on a few small radicals or free ions, against all-electron X2C in PySCF in the same functional, with the coupling's operator by our own code. Each isotope below has VASP's error in a for the worst test with s-like spin, and for the worst with pure p or d spin, whose a comes from polarisation alone, where there was such a test. Those errors are percentages of the all-electron HSE06 value, and a positive one lies on the side away from zero. With p or d spin, much of r²SCAN's and PBEsol's difference from HSE06 in a is this error in the core's treatment, so b and the atoms' spins compare the functionals more fairly. The field gradients weren't tested in that way. Quadrupole couplings of B, Zn, Ga, Ge and In may be somewhat off. Searching 61 defects again, with three times the random moves, found a lower state at 7 of their 183 stable charges (4%).", "definitions": "Couplings are for H = S·A·I, with the state's whole spin S, and include the sign of the isotope's magnetic moment. The isotropic part a is the contact term. The axial part b is half of the dipolar principal value of largest size, so an axial tensor has a + 2b along its axis and a − b across it. At g = 2, 28.0 MHz splits a line by 1 mT. Vzz is the electric field gradient's principal value of largest size, and η is |Vxx − Vyy|/|Vzz|. In the methods other than HSE06, b and Vzz are from the principal values whose axes lie nearest to HSE06's. An atom's spin is the net spin, in electrons, of all the space that is nearer to it than to any other atom, so a vacancy's is shared among its neighbours. The parts by angular momentum are those within its PAW sphere, which misses much of a diffuse orbital and can take in some of a neighbour's. Places are in Å from the defect's middle. They and the axes are in the Cartesian frame of the primitive cell below. A small v is a vacancy.", "notes": ["In HSE06 13% of the net spin lies on the half of the cell's atoms that are furthest from the defect and from its main spins, so its couplings probably depend on the cell's size.", "In PBEsol the largest coupling of the atom with the most spin differs between the one k-point and the mesh by 35% of the larger, so the other methods' values may be rough too.", "The quadrupole coupling of Li may be somewhat too large. "], "structure_in_HSE06": {"in_words": "One Li lies between the sites, with 7 Ga at 2.49 to 2.97 Å and 3 As at 2.54 to 2.55 Å. One Ga lies on a 4-fold site of As, with 4 Ga at 2.36 to 2.53 Å and 1 Li at 2.49 Å. Those two atoms are 2.49 Å apart.", "atoms_as_element_x_y_z_spin": ["Li -0.73 -0.71 0.71 0.01", "Ga 0.73 0.71 -0.71 0.21", "Ga 2.05 2.10 -2.09 0.00", "Ga 2.04 -0.72 0.74 0.00", "Ga -0.86 -0.69 -2.06 0.13", "Ga -0.86 2.07 0.71 0.13", "As 0.66 -2.22 2.22 0.00", "As -2.27 -2.21 -0.66 0.02", "As -2.26 0.66 2.22 0.02", "Ga -0.80 -3.63 0.78 0.00", "Ga -0.80 -0.78 3.64 0.00", "Ga -3.70 -0.77 0.77 0.00"]}, "spin_on_all_atoms_by_element": {"HSE06": {"As": 0.42, "Ga": 0.57, "Li": 0.01}, "DD-PBE0": {"As": 0.47, "Ga": 0.52, "Li": 0.01}, "r²SCAN": {"As": 0.46, "Ga": 0.53, "Li": 0.01}, "PBEsol": {"As": 0.51, "Ga": 0.47, "Li": 0.01}, "PBEsol on the mesh": {"As": 0.52, "Ga": 0.47, "Li": 0.01}}, "isotopes": {"⁶⁹Ga": {"I": "3/2", "γ/2π_MHz/T": 10.248, "Q_barn": 0.171, "natural_abundance_percent": 60.108, "tests_on_radicals": {"with s-like spin": {"all_electron_a_in_HSE06_MHz": 1783, "VASP's_error_percent": {"HSE06": 1, "r²SCAN": -4, "PBEsol": 1}}, "with pure p spin": {"all_electron_a_in_HSE06_MHz": -310, "VASP's_error_percent": {"HSE06": 6, "r²SCAN": 39, "PBEsol": 2}}, "VASP's_error_in_b_in_HSE06_percent": 3}}, "⁷Li": {"I": "3/2", "γ/2π_MHz/T": 16.548, "Q_barn": -0.04, "natural_abundance_percent": 92.41, "tests_on_radicals": {"with s-like spin": {"all_electron_a_in_HSE06_MHz": 385, "VASP's_error_percent": {"HSE06": -5, "r²SCAN": -7, "PBEsol": -4}}}}, "⁷⁵As": {"I": "3/2", "γ/2π_MHz/T": 7.315, "Q_barn": 0.314, "natural_abundance_percent": 100.0, "tests_on_radicals": {"with s-like spin": {"all_electron_a_in_HSE06_MHz": 1127, "VASP's_error_percent": {"HSE06": 2, "r²SCAN": -3, "PBEsol": 3}}, "with pure p spin": {"all_electron_a_in_HSE06_MHz": -25.0, "VASP's_error_percent": {"HSE06": 43, "r²SCAN": 218, "PBEsol": -30}}, "VASP's_error_in_b_in_HSE06_percent": 1}}}, "about_the_shells": "No symmetry was imposed on the runs. The approximate point group has those of the crystal's operations that keep the nearby atoms within 0.07 Å (0.2 Å in a flexible network, if its bonds match), and the main spins and their couplings within 15%, in HSE06 or on a mesh if one was run. Spins and tensors are averaged over it, since the supercell and its k-point often have less symmetry than the defect. Where they split like nuclei by more than that, the group found is too low. A shell is the nuclei of one element that lie about as far from the defect's middle and whose principal values match within about 5% of the largest, by symmetry or by chance. Its values are their mean, and its place, neighbours and axis are those of one of them. Only the defect's own atoms, those with the most spin and the most strongly coupled are given, and none that lies nearly as close to the defect's image in the next cell. The values are for one frozen structure, whose spin can be gathered on fewer atoms than ESR finds. A real centre that hops or tunnels between like distortions shows their average, and one on another of the host's sites may differ.", "approximate_point_group": "Cs", "shells": [{"nucleus": "⁶⁹Ga", "count": 1, "role": "the defect's own and the one with the most spin in HSE06", "caution": "Some of these results are doubtful; see the notes after them.", "place_Å": "0.73 0.71 -0.71", "neighbours": "4 Ga at 2.36 to 2.53 Å and 1 Li at 2.49 Å", "spin_on_each_atom": {"HSE06": 0.21, "DD-PBE0": 0.181, "r²SCAN": 0.191, "PBEsol": 0.152, "PBEsol on the mesh": 0.15}, "spin_in_its_sphere_in_HSE06": {"s": 0.001, "p": 0.175, "d": 0.012}, "isotropic_a_MHz": {"DD-PBE0": -26.8, "PBEsol": -2.56, "PBEsol on the mesh": -1.48}, "axial_b_MHz": {"HSE06": 68.7, "DD-PBE0": 59.4, "r²SCAN": 65.3, "PBEsol": 49.5, "PBEsol on the mesh": 40.8}, "principal_values_in_HSE06_MHz": [-114, -110, 94.3], "axis_of_b_in_HSE06": "0.00 0.71 0.71", "notes_on_the_results": {"caution": ["Between the one k-point and the mesh, PBEsol differs by over a third in this shell's largest hyperfine coupling, so every method is rough there."]}}, {"nucleus": "⁷Li", "count": 1, "role": "the defect's own", "place_Å": "-0.73 -0.71 0.71", "from_the_nearest_atom_with_the_most_spin_Å": 2.49, "neighbours": "7 Ga at 2.49 to 2.97 Å and 3 As at 2.54 to 2.55 Å", "spin_on_each_atom": {"HSE06": 0.012, "DD-PBE0": 0.013, "r²SCAN": 0.008, "PBEsol": 0.013, "PBEsol on the mesh": 0.013}, "isotropic_a_MHz": {"HSE06": -2.5, "DD-PBE0": -1.33, "PBEsol": -0.71, "PBEsol on the mesh": -0.6}, "axial_b_MHz": {"HSE06": -0.52, "DD-PBE0": -0.45, "r²SCAN": -0.45, "PBEsol": -0.38, "PBEsol on the mesh": -0.35}, "principal_values_in_HSE06_MHz": [-3.54, -2.25, -1.73], "axis_of_b_in_HSE06": "0.88 -0.33 0.33", "quadrupole_coupling_eQVzz/h_MHz": {"HSE06": 0.06, "DD-PBE0": 0.06, "r²SCAN": 0.06, "PBEsol": 0.06, "PBEsol on the mesh": 0.05}}, {"nucleus": "⁶⁹Ga", "count": 2, "place_Å": "-0.86 -0.69 -2.06", "from_the_nearest_atom_with_the_most_spin_Å": 2.52, "neighbours": "3 As at 2.44 to 2.50 Å, 1 Ga at 2.52 Å and 1 Li at 2.78 Å", "spin_on_each_atom": {"HSE06": 0.133, "DD-PBE0": 0.113, "r²SCAN": 0.119, "PBEsol": 0.095, "PBEsol on the mesh": 0.089}, "spin_in_its_sphere_in_HSE06": {"s": 0.021, "p": 0.099, "d": 0.008}, "isotropic_a_MHz": {"HSE06": 302, "DD-PBE0": 255, "r²SCAN": 256, "PBEsol": 227, "PBEsol on the mesh": 205}, "axial_b_MHz": {"HSE06": 42.3, "DD-PBE0": 35.3, "r²SCAN": 39.4, "PBEsol": 28.6, "PBEsol on the mesh": 26.7}, "principal_values_in_HSE06_MHz": [387, 262, 258], "axis_of_b_in_HSE06": "0.57 0.57 0.59"}, {"nucleus": "⁷⁵As", "count": 2, "place_Å": "0.61 -2.13 -3.45", "from_the_nearest_atom_with_the_most_spin_Å": 3.95, "neighbours": "4 Ga at 2.46 to 2.49 Å", "spin_on_each_atom": {"HSE06": 0.07, "DD-PBE0": 0.066, "r²SCAN": 0.068, "PBEsol": 0.061, "PBEsol on the mesh": 0.051}, "spin_in_its_sphere_in_HSE06": {"s": 0.003, "p": 0.038, "d": 0.001}, "isotropic_a_MHz": {"HSE06": 57.0, "DD-PBE0": 45.6, "r²SCAN": 61.2, "PBEsol": 42.7, "PBEsol on the mesh": 39.7}, "axial_b_MHz": {"HSE06": 26.2, "DD-PBE0": 24.9, "r²SCAN": 25.8, "PBEsol": 22.8, "PBEsol on the mesh": 18.2}, "principal_values_in_HSE06_MHz": [109, 32.1, 29.6], "axis_of_b_in_HSE06": "-0.26 0.68 0.69", "quadrupole_coupling_eQVzz/h_MHz": {"HSE06": 22.0, "DD-PBE0": 20.2, "r²SCAN": 20.0, "PBEsol": 18.0, "PBEsol on the mesh": 16.9}, "η_in_HSE06": 0.45}, {"nucleus": "⁶⁹Ga", "count": 1, "caution": "Some of these results are doubtful; see the notes after them.", "place_Å": "2.04 -0.72 0.74", "from_the_nearest_atom_with_the_most_spin_Å": 2.42, "neighbours": "1 Ga at 2.42 Å, 3 As at 2.46 to 2.52 Å and 1 Li at 2.77 Å", "spin_on_each_atom": {"HSE06": 0.0, "DD-PBE0": 0.002, "r²SCAN": 0.0, "PBEsol": 0.004, "PBEsol on the mesh": 0.011}, "spin_in_its_sphere_in_HSE06": {"s": -0.004, "p": -0.005, "d": 0.005}, "isotropic_a_MHz": {"HSE06": -61.2, "DD-PBE0": -47.9, "r²SCAN": -41.6, "PBEsol": -37.0, "PBEsol on the mesh": -18.5}, "axial_b_MHz": {"HSE06": -0.47, "DD-PBE0": -0.37, "r²SCAN": -0.42, "PBEsol": -0.39, "PBEsol on the mesh": 2.45}, "principal_values_in_HSE06_MHz": [-62.1, -60.9, -60.4], "axis_of_b_in_HSE06": "0.29 -0.68 0.68", "notes_on_the_results": {"caution": ["Between the one k-point and the mesh, PBEsol differs by over a third in this shell's largest hyperfine coupling, so every method is rough there."]}}, {"nucleus": "⁶⁹Ga", "count": 1, "place_Å": "2.05 2.10 -2.09", "from_the_nearest_atom_with_the_most_spin_Å": 2.36, "neighbours": "1 Ga at 2.36 Å and 3 As at 2.46 Å", "spin_on_each_atom": {"HSE06": -0.001, "DD-PBE0": 0.001, "r²SCAN": -0.001, "PBEsol": 0.003, "PBEsol on the mesh": 0.004}, "spin_in_its_sphere_in_HSE06": {"s": -0.004, "p": -0.006, "d": 0.005}, "isotropic_a_MHz": {"HSE06": -55.0, "DD-PBE0": -43.6, "r²SCAN": -37.8, "PBEsol": -34.0, "PBEsol on the mesh": -31.2}, "axial_b_MHz": {"HSE06": -1.07, "DD-PBE0": -0.89, "r²SCAN": -1.04, "PBEsol": -0.8, "PBEsol on the mesh": -0.58}, "principal_values_in_HSE06_MHz": [-57.1, -54.0, -53.9], "axis_of_b_in_HSE06": "-0.41 -0.64 0.64"}, {"nucleus": "⁶⁹Ga", "count": 2, "place_Å": "-0.79 4.90 3.57", "from_the_nearest_atom_with_the_most_spin_Å": 6.18, "neighbours": "4 As at 2.45 to 2.47 Å", "spin_on_each_atom": {"HSE06": 0.02, "DD-PBE0": 0.019, "r²SCAN": 0.02, "PBEsol": 0.018, "PBEsol on the mesh": 0.017}, "spin_in_its_sphere_in_HSE06": {"s": 0.002, "p": 0.014, "d": 0.003}, "isotropic_a_MHz": {"HSE06": 26.0, "DD-PBE0": 23.9, "r²SCAN": 26.5, "PBEsol": 25.1, "PBEsol on the mesh": 28.5}, "axial_b_MHz": {"HSE06": 6.73, "DD-PBE0": 6.37, "r²SCAN": 6.78, "PBEsol": 5.81, "PBEsol on the mesh": 4.99}, "principal_values_in_HSE06_MHz": [39.5, 19.8, 18.9], "axis_of_b_in_HSE06": "-0.57 0.57 0.59"}, {"nucleus": "⁷⁵As", "count": 2, "caution": "Some of these results are doubtful; see the notes after them.", "place_Å": "0.62 -5.00 -6.31", "from_the_nearest_atom_with_the_most_spin_Å": 8.0, "neighbours": "4 Ga at 2.45 to 2.46 Å", "spin_on_each_atom": {"HSE06": 0.021, "DD-PBE0": 0.022, "r²SCAN": 0.022, "PBEsol": 0.023, "PBEsol on the mesh": 0.016}, "spin_in_its_sphere_in_HSE06": {"s": 0.001, "p": 0.012}, "isotropic_a_MHz": {"HSE06": 10.4, "DD-PBE0": 7.74, "r²SCAN": 13.5, "PBEsol": 8.19, "PBEsol on the mesh": 10.8}, "axial_b_MHz": {"HSE06": 8.45, "DD-PBE0": 9.03, "r²SCAN": 9.09, "PBEsol": 9.26, "PBEsol on the mesh": 6.13}, "principal_values_in_HSE06_MHz": [27.3, 2.18, 1.73], "axis_of_b_in_HSE06": "-0.22 0.69 0.69", "quadrupole_coupling_eQVzz/h_MHz": {"HSE06": -7.82, "DD-PBE0": -8.61, "r²SCAN": -8.12, "PBEsol": -9.2, "PBEsol on the mesh": -2.87}, "η_in_HSE06": 0.9, "notes_on_the_results": {"caution": ["Between the one k-point and the mesh, PBEsol differs by over a third in this shell's quadrupole coupling, so every method is rough there."]}}], "agreement_between_methods": {"about": "Each is against HSE06. The overlap is 1 − Σ|s − s′|/Σ(|s| + |s′|) over all atoms, and is 1 where their spins are the same. The counts and the mean are over the shells above that have a principal value of 5 MHz or more in HSE06, and the mean is of the changes' sizes, in the principal value whose axis lies nearest to that of HSE06's largest.", "DD-PBE0": {"overlap_of_the_atoms'_spins": 0.92, "shells_with_the_same_sign_of_a": "7 of 7", "same_strongest_shell": true, "mean_change_in_the_largest_principal_value_percent": 15}, "r²SCAN": {"overlap_of_the_atoms'_spins": 0.94, "shells_with_the_same_sign_of_a": "7 of 7", "same_strongest_shell": true, "mean_change_in_the_largest_principal_value_percent": 16}, "PBEsol": {"overlap_of_the_atoms'_spins": 0.85, "shells_with_the_same_sign_of_a": "7 of 7", "same_strongest_shell": true, "mean_change_in_the_largest_principal_value_percent": 27}}, "host_crystal": {"space_group": "F-43m", "primitive_cell_Å": ["2.8340 -2.8341 0.0000", "-2.8340 0.0000 -2.8340", "2.8340 2.8341 0.0000"], "supercell_matrix": [[3, 6, 3], [3, 0, 3], [3, 0, -3]], "nearest_image_Å": 17}, "run_times": ["a rough start in PBEsol or PBEsol+U, an HSE06 relaxation, and the couplings in HSE06 and then in the three other methods, and in PBEsol on a mesh, in VASP (217 atoms): 25,823 s on 32 vCPUs (AMD EPYC)."]}